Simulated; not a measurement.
{"formula": "BS2", "space_group": "P2_1/c", "property": "point defect", "of": {"defect": "S vacancy", "site": ["S", "4e", 0.3886, 0.7393, 0.7845]}, "method": {"name": "HSE06 supercell at one k-point, with the atoms held where r²SCAN+rVV10 left them after a search in PBEsol, and corrected for its size", "program": "VASP 6.6.1, with our DFT code for the band gap and the permittivities, and pydefect 0.10.1 for the correction", "known_error": "Seven anion vacancies' levels were 0.5 eV from measured ones on average."}, "notes": ["Charges from +2 to −2 were calculated, in a supercell of 72 atoms whose images lie 10.5 Å apart. There, at one mean-value k-point, away from Γ, VASP relaxed 15 defect structures with PBEsol, and then, with r²SCAN+rVV10, the best at each charge that the defect held. A relaxation stops, often at its first step in the second functional, once it is predicted to gain under 4 meV more in the first or 8 meV in the second, and that gain is counted. One that runs out of steps may have up to 50 meV left. The size correction (after Kumagai and Oba) uses a static permittivity of 2.9 to 6.7 by axis. Of three sites it is on the one that is lowest at a charge of 0, by 0.98 and 2.36 eV in PBEsol. Its other charges were started only there, and on another site its levels may differ. Of the four sites that S has, only three were calculated.", "Only the nearest neighbours are listed, so longer bonds may be left out.", "The remaining notes are on the crystal's structure and ground state.", "The gap in r²SCAN+rVV10 is typically 20 to 30% too narrow, by our tests."], "caution": "Some of these results are doubtful; see the notes after them.", "structure": {"cell": {"a": 6.806, "b": 10.544, "c": 7.683, "beta": 117.68}, "sites": [["B", "4e", 0.02, 0.1344, 0.2516], ["B", "4e", 0.1728, 0.6334, 0.7655], ["S", "4e", 0.0832, 0.1977, 0.759], ["S", "4e", 0.2451, 0.5857, 0.2753], ["S", "4e", 0.245, 0.0329, 0.2728], ["S", "4e", 0.3886, 0.7393, 0.7845]], "relaxed_in": "r²SCAN+rVV10", "starting_structure": "a calculated one from the Materials Cloud three-dimensional crystals database, as copied in the data set Massive Atomic Diversity"}, "values": {"host_band_gap_eV": 3.27, "stable_charges": [0], "transition_levels": []}, "ground_state": {"method": "r²SCAN+rVV10", "program": "our DFT code", "energy_above_hull_meV_per_atom": 0, "magnetic_order": "none"}, "notes_on_the_results": {"notes": ["VASP then ran HSE06 on two of the defect's structures and on the perfect cell, with the atoms held. Those are the states that were stable in r²SCAN or might become so, and the hybrid hasn't tested any other charge. The valence-band top is the perfect cell's highest level, moved by r²SCAN's step from its k-point to the true top, and the gap of 3.3 eV is HSE06's by our DFT code.", "The defect is neutral at every Fermi level, with no level found in the gap. No positive state was found to be stable in the gap. No negative state was found to be stable in the gap (though the crossing (0/−1) lies only 0.16 eV inside the conduction band).", "Counting from the valence-band top, the study from r²SCAN+rVV10's energies, in the same gap, has no level in the gap.", "At a charge of 0, one S atom nearby moves 1.2 Å, to lie between two empty sites, and then has 2 B at 1.83 to 1.85 Å.", "HSE06 often makes so wide a gap too narrow, by a few tenths of an eV or, in the widest, by over 2 eV, so levels may lie further from one edge or both than is given, and one just inside the true gap may be missed."]}, "run_times": {"this_property": ["Our DFT code, r²SCAN single point (24 atoms, 24 k-points): 14 s on 4 vCPUs (AMD EPYC).", "Our DFT code, r²SCAN single point (24 atoms, 90 k-points): 12 s on 16 vCPUs (AMD EPYC).", "Our DFT code, r²SCAN single point with band energies, 3 runs (24 atoms, 24 k-points): from 9 s (bands at 43 k-points) to 16 s (bands at 73 k-points) on 16 vCPUs (AMD EPYC), summing to 35 s.", "Our DFT code, HSE06 single point with band energies (24 atoms, 24 k-points, bands at 3 k-points): 82 s on 32 vCPUs (AMD EPYC).", "Our DFT code, r²SCAN single point with band energies (24 atoms, 48 k-points, bands at 4 k-points): 9 s on 16 vCPUs (AMD EPYC).", "Our DFT code, r²SCAN DFPT Γ-point phonons, permittivity and Born charges with their ground state (24 atoms, 32 k-points, further k-points of its own for the field's response): 64 s on 16 vCPUs (AMD EPYC).", "pydefect, finite-size charge corrections, 12 runs: 2 to 3 s each on 4 vCPUs, summing to 30 s.", "Its runs, timed or not, include those on the perfect crystal, and the semilocal search for the defect's structures."]}}